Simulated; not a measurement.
{"formula": "K2Rh2SnO6", "space_group": "C2/m", "property": "effective masses", "method": {"name": "r²SCAN without spin–orbit coupling or phonons, as the bare bands' conductivity masses, averaged over each edge's carriers at 300 K", "program": "The DFT code and BoltzTraP2 26.3.1"}, "notes": ["A carrier's mass is the harmonic mean over directions.", "The distance to the next band is the least at one k-point, among the states within 0.1 eV of the edge.", "Spin–orbit coupling on its heavy atoms can change the masses markedly.", "Values are capped at 50 mₑ. A heavier mass is only rough, and the interpolation's noise can make it far too light.", "Coordinates of k are in the reciprocal axes of the conventional cell.", "The remaining notes are on the crystal's structure and ground state.", "In our tests on compounds of Rh, Ir, Pd, Pt or Au with oxygen or a halogen, the gap in r²SCAN was typically 30 to 50% narrower than HSE06's, which may itself be too wide."], "caution": "Some of these results are doubtful; see the notes after them.", "structure": {"cell": {"a": 5.402, "b": 9.442, "c": 6.389, "beta": 108.06}, "sites": [["K", "4g", 0, 0.1711, 0], ["Rh", "4h", 0, 0.3336, 0.5], ["Sn", "2c", 0, 0, 0.5], ["O", "4i", 0.275, 0, 0.3301], ["O", "8j", 0.2285, 0.169, 0.6689]], "relaxed_in": "r²SCAN", "starting_structure": "a calculated one from the Alexandria database"}, "values": {"electron_mass_mₑ": 2.3, "electron_masses_by_direction_mₑ": {"at 19° from a": 1.6, "along b": 1.9, "at 19° from the normal to the ab plane": 7.6}, "electron_density_of_states_mass_mₑ": 4.5, "effective_density_of_conduction_states_at_300_K_per_cm3": 2.4e+20, "conduction_bottom_at": "near k = (0.28, 1, 0.25)", "distance_to_the_next_conduction_band_eV": 0.47, "hole_mass_mₑ": 12, "hole_masses_by_direction_mₑ": {"at 3° from a": 8.1, "along b": 9.0, "at 3° from the normal to the ab plane": "over 50"}, "hole_density_of_states_mass_mₑ": 24, "effective_density_of_valence_states_at_300_K_per_cm3": 2.9e+21, "valence_top_at": "zone-boundary point k = (0.5, 0.5, 0)", "distance_to_the_next_valence_band_eV": 0.04}, "ground_state": {"method": "r²SCAN", "program": "dft", "energy_above_hull_meV_per_atom": 0, "magnetic_order": "none"}, "notes_on_the_results": {"notes": ["Holes, whose edge lies at the zone-boundary point k = (0.5, 0.5, 0): 8.06 mₑ at 3° from a, 9.03 along b and 90 at 3° from the normal to the ab plane, with a harmonic mean of 12.2. Their density-of-states mass, with all bands and valleys, is 23.6 mₑ. At the edge's own wavevector, the next band lies 0.26 eV lower. Among the states within 0.1 eV of the edge, that vertical distance falls to about 0.04 eV.", "HSE06 puts the valence top near k = (0.35, 0.25, −0.6), so the holes' masses may differ from these.", "The gap of these bands, 2.14 eV, is well under HSE06's with spin–orbit coupling, 3.70, but HSE06 can overstate the gaps of such compounds, so either may be the nearer."], "on_the_method": {"known_error": "We have no test on bands as narrow as its holes', whose masses depend strongly on the functional, and whose real carriers often hop as small polarons."}}, "run_times": {"this_property": ["r²SCAN single point with band energies, 5 runs (11 atoms, 80 k-points): from 5 s (bands at 114 k-points) to 14 s (bands at 320 k-points) on 16 vCPUs (AMD EPYC), summing to 50 s.", "r²SCAN single point with band energies (11 atoms, 80 k-points, bands at 1 k-point): 10 s on 4 vCPUs (Intel Xeon).", "BoltzTraP2, band interpolation and Boltzmann transport (11 atoms, 7 bands, 617 irreducible k-points): 11 s on 4 vCPUs (Intel Xeon).", "Together these used 15 vCPU-minutes."]}}